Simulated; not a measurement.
{"formula": "Tl3TaS4", "space_group": "I-43m", "property": "each d shell's own U and V, and the gap and moments with them", "method": {"name": "linear response for U and V in r²SCAN, starting from the crystal as relaxed in r²SCAN+rVV10", "program": "dft", "settings": {"element": "Ta"}, "run_in": "r²SCAN+U+V", "as_run": ["The DFT code calculated U and V by linear response in r²SCAN, without spin and with no atom moved, and repeated that until they were self-consistent."], "by_quantity": ["band gap: r²SCAN with its own U and V"], "in_general": "U, the repulsion within a d shell, and V, that with the ligands' p shells, come from their occupations' response to shifted levels, self-consistently in r²SCAN, on the ground state's structure and magnetic order. A U belongs to its functional and orbitals, here the 2+ ions'. Gaps missed measured ones by 0.4 eV on average in chlorides, bromides and chalcogenides, and 1 in oxides. MnF₂'s is over 3 eV too narrow. The DFT code calculates the states, their responses and each U and V. Our own scripts take means, gaps and orbitals' shares from its outputs, and the middle of any V that it gives only as a range.", "caveats": ["U and V are calculated, but the orbitals on which they act were chosen here partly for giving gaps nearer to some measured ones, perhaps including this crystal's."]}, "notes": ["The DFT code calculated U and V by linear response in r²SCAN, without spin and with no atom moved, and repeated that until they were self-consistent."], "values": {"mean_U_by_linear_response_in_r²SCAN_in_eV": 2.92, "mean_V_to_the_ligands_by_linear_response_in_r²SCAN_in_eV": 0.44, "band_gap_by_r²SCAN+U+V_in_eV": 2.83, "band_gap_by_r²SCAN+U_with_its_own_U_and_no_V_in_eV": 2.84, "largest_moment_of_an_atom_by_r²SCAN+U+V_in_μB": 0}, "structure": {"cell": {"a": 7.652}, "sites": [["Tl", "6b", 0, 0.5, 0.5], ["Ta", "2a", 0, 0, 0], ["S", "8c", 0.1718, 0.1718, 0.1718]], "relaxed_in": "r²SCAN+rVV10", "starting_structure": "a measured one from the Crystallography Open Database"}, "notes_on_the_results": {"notes": ["U: Ta 2.92 eV. V: Ta–S 0.44 eV at 2.28 Å.", "Raising the d levels of one Ta atom drives electrons out of its shell at 0.637 per eV with the potential held, and at 0.230 once the other electrons have responded. U is roughly the difference of those two rates' reciprocals.", "Occupations of the natural d orbitals, out of 1: Ta, 3.21 electrons, 0.36 × 3, 0.27 × 2 of each spin.", "Band gap: U and V give 2.83 eV, the same U alone gives 2.84 eV, and plain r²SCAN gives 2.82 eV.", "Within 0.3 eV of the k-mesh's band edges, the valence band is 74% S p, 7% Ta d and 18% other orbitals, and the conduction band 13% Ta d, 12% S p and 75% other orbitals. Here d is counted on the 2+ ions' orbitals, and the other orbitals are all the rest, such as s bands and the other cations' empty shells."]}, "run_times": {"this_calculation": ["r²SCAN+U+V self-consistent Hubbard parameters by DFPT with ground states and bands (8 atoms, 2×2×2 k-mesh, 2×2×2 q-mesh): 98 s on 4 vCPUs (AMD EPYC)."]}}